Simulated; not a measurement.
{"formula": "RbAuI3", "space_group": "C2/m", "property": "the gap in a hybrid made for molecules, with unscreened exchange at long range", "method": {"name": "a long-range corrected hybrid, starting from the crystal as relaxed in r²SCAN+rVV10", "program": "dft", "settings": {"hybrid": "CAM-B3LYP"}, "run_in": "CAM-B3LYP", "as_run": ["The DFT code calculated the crystal as relaxed in r²SCAN+rVV10, with no atom moved, in CAM-B3LYP, which has 19% exact exchange at short range and 65% at long range, with parameters fitted to molecules."], "in_general": "CAM-B3LYP (Yanai et al., 2004) and LC-ωPBE (Vydrov and Scuseria, 2006) lack a crystal's screening. Spin–orbit coupling and zero-point motion are left out. Allowing for those, in our tests CAM-B3LYP's gaps were 1 to 3 eV too wide in semiconductors and main-group oxides, and LC-ωPBE's 4 to 5, reaching 5 and 7 with partly filled d shells. CAM-B3LYP was within about 1 eV in alkali halides and alkaline-earth fluorides. The DFT code gives the levels and the moments. Our own scripts find the band edges, taking levels between the k-mesh's points from a like hybrid of shorter range.", "caveats": ["Spin–orbit coupling, which is left out, may narrow this gap. In our tests on 207 iodides, pooled over methods from PBE and r²SCAN to hybrids and G₀W₀, it took 0.2 eV off the gap in the median, and up to 0.5."]}, "notes": ["The DFT code calculated the crystal as relaxed in r²SCAN+rVV10, with no atom moved, in CAM-B3LYP, which has 19% exact exchange at short range and 65% at long range, with parameters fitted to molecules."], "values": {"band_gap_by_CAM-B3LYP_in_eV": 2.91}, "structure": {"cell": {"a": 13.411, "b": 7.923, "c": 8.559, "beta": 119.11}, "sites": [["Rb", "4i", 0.2265, 0, 0.7223], ["Au", "2a", 0, 0, 0], ["Au", "2d", 0, 0.5, 0.5], ["I", "4i", 0.2221, 0, 0.1485], ["I", "8j", 0.0355, 0.2625, 0.3094]], "relaxed_in": "r²SCAN+rVV10", "starting_structure": "a measured one from the Crystallography Open Database"}, "notes_on_the_results": {"notes": ["Band gap (CAM-B3LYP): 2.91 eV, indirect, from a point near k = (0.67, 0, −0.44) to a point near k = (0, 0.5, 0). The least direct gap is 2.98 eV, at a point near k = (0.01, 0.48, 0). Spin–orbit coupling, which is left out, may narrow this gap. In our tests on 207 iodides, pooled over methods from PBE and r²SCAN to hybrids and G₀W₀, it took 0.2 eV off the gap in the median, and up to 0.5. r²SCAN+rVV10's own gap is 0.58 eV, and its least direct gap is 0.65 eV. Here k is in the reciprocal axes of the conventional cell."]}, "run_times": {"this_calculation": ["CAM-B3LYP single point (10 atoms, 48 k-points): 96 s on 32 vCPUs (Intel Xeon).", "The DFT code, double-range-separated hybrid single point with band energies (10 atoms, 48 k-points, bands at 9 k-points): 3.2 min on 32 vCPUs (AMD EPYC).", "Together these used 2.6 vCPU-hours."]}}